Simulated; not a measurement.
{"formula": "Sr2NiO4", "space_group": "Fd-3m", "property": "relaxed structure and formation energy", "method": {"name": "r²SCAN", "program": "dft", "known_error": "On oxides and halides in our tests, it missed measured formation enthalpies by 0.07 eV per atom and volumes by 1% on average. Its competing phases and elements may have used any of our builds. Put on one zero, their energies agreed within 0.13 meV per atom in nine of ten, but about one magnetic run in fifty ended in another state."}, "notes": ["A learned potential took the relaxation's first steps, and DFT finished it. No distortion of lower symmetry was looked for, except any that an order of spins or orbitals brings, so the crystal may be unstable against one.", "The hull is built from a list of measured and predicted phases of these elements, in the same method. Most of those were relaxed by a learned potential and then loosely by DFT, which in a few left the potential's cell as it was.", "In our tests the cohesive energies of 22 transition metals missed by 0.4 eV per atom on average, and a compound carries its elements' errors in proportion.", "Without a U, r²SCAN can turn an insulating oxide or halide with moments into a metal.", "r²SCAN can give a metal moments that are too large, or that the real one lacks, and can choose the wrong order."], "caution": "Some of these results are doubtful; see the notes after them.", "structure": {"origin_choice": 2, "cell": {"a": 9.485}, "sites": [["Sr", "16c", 0, 0, 0], ["Ni", "8b", 0.375, 0.375, 0.375], ["O", "32e", 0.2626, 0.2626, 0.2626]], "relaxed_in": "r²SCAN", "before_relaxation": {"source": "a calculated one from the Open Quantum Materials Database", "space_group": "Fd-3m", "origin_choice": 2, "cell": {"a": 9.477}, "sites": [["Sr", "16c", 0, 0, 0], ["Ni", "8b", 0.375, 0.375, 0.375], ["O", "32e", 0.2616, 0.2616, 0.2616]]}}, "values": {"formation_energy_eV_per_atom": -1.793, "energy_above_hull_meV_per_atom": 452, "cohesive_energy_eV_per_atom": 4.59, "band_gap_eV": 0.0, "states_at_fermi_level_per_eV_per_atom": 0.46, "unenhanced_sommerfeld_coefficient_mJ_per_K2_per_mol_of_atoms": 1.09, "density_g_per_cm3": 4.64, "volume_Å3_per_atom": 15.24, "magnetic_order": "ferromagnetic", "kind_of_order_is_decided_in_this_method": true, "net_moment_μB_per_formula_unit": 4.0, "dimensions_of_bonding": 3, "is_polar": false, "nearest_neighbours_Å": {"Ni–O": 1.85, "Sr–O": 2.5}, "neighbours": {"Sr": "6 O at 2.50 Å [SrO₆ octahedron, angles 85 to 95°]", "Ni": "4 O at 1.85 Å [NiO₄ tetrahedron]", "O": "1 Ni at 1.85 Å and 3 Sr at 2.50 Å"}, "shortest_distances_of_other_pairs_Å": {"Sr–Sr": 3.35, "Sr–Ni": 3.93}, "lowest_mixture_of_other_formulas": [{"formula": "SrNiO3", "space_group": "Pnma", "share_of_atoms": 0.714, "formation_energy_eV_per_atom": -1.953, "structure_is_from": "our own calculations"}, {"formula": "SrO", "space_group": "Fm-3m", "share_of_atoms": 0.286, "formation_energy_eV_per_atom": -2.976, "structure_is_from": "the Materials Project"}], "energy_above_that_mixture_meV_per_atom": 452}, "notes_on_the_results": {"notes": ["The states at the Fermi level are averaged over about 0.1 eV. Its bands overlap so little that this average may be what gives it most of them, so they and the Sommerfeld coefficient are only rough.", "Through its 6 O, Sr shares edges with 6 Sr, and corners with 6 Ni. Through its 4 O, Ni shares corners with 12 Sr.", "The formation energy is relative to fcc Sr (ferromagnetic in r²SCAN, unlike the real metal; the moments lower that metal by about 8 meV per Sr atom), ferromagnetic fcc Ni and O₂ molecules.", "Another structure of this formula, one built by analogy with a form of Sr₂FeO₄, in space group I4/mmm, lies 396 meV per atom below the crystal. That structure has a formation energy of −2.189 eV per atom and 12.7 Å³ per atom, and is listed with 7 atoms in its primitive cell. On its own mesh of k-points, that structure's gap is zero in r²SCAN (a full calculation may find another magnetic order, and a gap that differs by about 1 eV).", "The Ni ions lie on a symmetry axis and, by a rough count from the net moment, may have their d level partly filled. Uniform strains that split it led to no clearly lower state, but no run started from a Jahn–Teller distortion that alternates from ion to ion. So r²SCAN could have missed a gap that needs such a distortion, or an order of the orbitals or charges.", "Any gap is under 0.05 eV, as the valence and conduction bands touch or nearly do."]}, "run_times": {"relaxation_and_ground_state": ["The learned potential PET-OMat, first guess at the structure, which DFT may not use (14 atoms): 11 s on 4 vCPUs (AMD EPYC).", "r²SCAN single point, 17 runs: from 7 s (14 atoms, 4×4×4 k-mesh, spin-polarised) to 42 s (28 atoms, 256 k-points, spin-polarised) on 4 vCPUs, summing to 4.7 min.", "r²SCAN single point, 2 runs (28 atoms, 64 k-points, spin-polarised, light settings): 8 to 16 s each on 16 vCPUs.", "r²SCAN relaxation (14 atoms, 6×6×6 k-mesh, spin-polarised, 6 steps): 22 s on 4 vCPUs (Intel Xeon 6975P-C).", "r²SCAN relaxation (28 atoms, 108 k-points, spin-polarised, 4 steps): 17 s on 16 vCPUs (Intel Xeon).", "r²SCAN single point with band energies, 2 runs (14 atoms, 8×8×8 k-mesh, spin-polarised): 20 s (bands at 45 k-points) and 26 s (bands at 2 k-points) on 4 vCPUs (Intel Xeon).", "Together these used 35 vCPU-minutes."]}}